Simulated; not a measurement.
{"formula": "AgPd2F5", "space_group": "C2/m", "property": "band gap", "method": {"name": "HSE06, without phonons or spin–orbit coupling", "program": "dft", "known_error": "In our one test on a magnet of a 4d or 5d metal HSE06's gap was about 2 eV wider than the measured one, and in 44 magnetic insulators of 3d metals it missed by 0.7 eV on average."}, "notes": ["Whether the gap is direct is judged in the zone of the magnetic cell, which is twice as large as the crystal's primitive cell and folds its bands.", "The remaining notes are on the crystal's structure and ground state.", "r²SCAN can choose the wrong magnetic order, or give one to a crystal that really has none."], "structure": {"cell": {"a": 11.661, "b": 7.066, "c": 6.093, "beta": 114.2}, "sites": [["Ag", "4i", 0.4157, 0, 0.6427], ["Pd", "2a", 0, 0, 0], ["Pd", "2c", 0, 0, 0.5], ["Pd", "4e", 0.25, 0.25, 0], ["F", "4i", 0.3636, 0, 0.0794], ["F", "8j", 0.1232, 0.197, 0.174], ["F", "8j", 0.1259, 0.2049, 0.6239]], "relaxed_in": "r²SCAN", "starting_structure": "a calculated one, made by putting other elements into a structure from the Materials Project or the Crystallography Open Database and relaxing it with the learned potential PET-OMat"}, "values": {"band_gap_eV": 2.36, "gap_type": "direct", "least_direct_gap_eV": 2.36}, "ground_state": {"method": "r²SCAN", "program": "dft", "energy_above_hull_meV_per_atom": 56, "band_gap_eV": 0.71, "magnetic_order": "antiferromagnetic"}, "notes_on_the_results": {"notes": ["The remaining notes are on the crystal's structure and ground state.", "The crystal's relaxation began in space group Imma with 16 atoms in the primitive cell, and didn't keep that symmetry."]}, "run_times": {"this_property": ["HSE06 single point with band energies (32 atoms, 15 k-points, bands at 7 k-points, spin-polarised): 61 s on 32 vCPUs (AMD EPYC)."]}}